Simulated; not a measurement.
{"formula": "Rb3La3NpS8", "space_group": "R-3m", "property": "refractive index and optical absorption", "method": {"name": "r²SCAN+rVV10 by independent particles, moved to HSE06's gap, without excitons, local fields, phonons or spin–orbit coupling", "program": "dft", "known_error": "We have no test on magnets, and in our tests on 54 other crystals with direct gaps over 1.2 eV, it missed the refractive index measured below the gap by 3% on average."}, "notes": ["Spin–orbit coupling, which is left out, splits a partly filled f shell, and may change the gap and this spectrum markedly.", "The onsets share the error of HSE06's gap. We have no test on such magnets, and in our tests on four magnetic dioxides of actinides HSE06 missed the measured gap by 0.3 eV on average.", "The remaining notes are on the crystal's structure and ground state.", "A partly filled 5f shell has several states in r²SCAN, and a calculation can end in one that is up to 0.1 eV per atom above the lowest, with another gap and another ranking of the magnetic orders.", "The ground state's moments on neptunium are the spins alone, without the orbital moments that spin–orbit coupling brings. The real moments on neptunium, and their order, may be quite different, or they may vanish.", "r²SCAN puts the filled 5f levels of neptunium too high and the empty ones too low, so the real gap may be much wider than r²SCAN's.", "r²SCAN+rVV10 can choose the wrong magnetic order, or give one to a crystal that really has none."], "caution": "Some of these results are doubtful; see the notes after them.", "structure": {"cell": {"a": 8.448, "c": 23.091}, "sites": [["Rb", "9d", 0.5, 0, 0.5], ["La", "9e", 0.5, 0, 0], ["Np", "3a", 0, 0, 0], ["S", "6c", 0, 0, 0.2667], ["S", "18h", 0.1569, 0.8431, 0.0636]], "relaxed_in": "r²SCAN+rVV10", "starting_structure": "a calculated one from the Alexandria database"}, "values": {"refractive_index_at_long_wavelengths": 2.0, "electronic_permittivity": 4.02, "refractive_index_at_589_nm": 2.07, "refractive_index_at_589_nm_by_polarisation": {"across c": 2.11, "along c": 1.97}, "birefringence_at_long_wavelengths": 0.128, "birefringence_at_589_nm": 0.148, "abbe_number": 22, "onset_of_direct_absorption_at_1_per_μm_eV": 3.4, "onset_above_band_gap_eV": 0.47, "onset_of_direct_absorption_at_10_per_μm_eV": 4.2, "direct_absorption_at_589_nm_per_μm": 0, "efficiency_of_an_ideal_solar_cell_0.5_μm_thick_by_direct_absorption_percent": 0.6}, "ground_state": {"method": "r²SCAN+rVV10", "program": "dft", "energy_above_hull_meV_per_atom": 42, "magnetic_order": "antiferromagnetic"}, "notes_on_the_results": {"notes": ["Every transition is moved up by 1.92 eV, which makes the least direct gap 3.04 eV, as in HSE06. The band gap in HSE06 is 2.93 eV, and without phonons nothing is absorbed between the two.", "The transition across r²SCAN+rVV10's least direct gap is forbidden or nearly so: its Kane energy 2|p|²/m is under 0.01 eV. The first transition at that point whose mean Kane energy is 1 eV or more lies 2.93 eV higher.", "Direct absorption that is under 1 per μm, but can still matter in a thick piece, begins at the least direct gap of 3.04 eV.", "Some polarisation reaches 1 per μm at 3.38 eV, but from 3.51 to 3.98 eV none does, and only at 3.99 eV do they all. By axis, it is first reached at 3.39 eV across c and 3.98 eV along c. In between, the strongest absorption falls back to 0.00 per μm, at 3.66 eV.", "Up to 10 eV, the mean ε₂, smoothed by 0.1 eV, has peaks of 4.8 at 6.8 eV and 6.8 at 8.8 eV.", "Sunlight (AM1.5G) offers 2.2 mA/cm² above the band gap of 2.93 eV, of which a film 500 nm thick on a mirror, with no reflection at its front, absorbs 0.2 by direct transitions. With only the radiative loss of a perfect absorber with that gap, a film's efficiency would be 0.6%. That is as uncertain as the absorption near the edge.", "The shift exceeds the gap that it corrects, so the strength of the absorption near the edge is uncertain. Where that absorption is strong, the index is uncertain too, even at long wavelengths. In a magnet one shift for all transitions is crude, and those within an ion's own shell, which colour many such crystals, are missing. With Np, spin–orbit coupling could lower the edge by anything from almost nothing to about 1.2 eV, and no value from this spectrum is corrected for that. If p, d or f levels of Np form a band edge, spin–orbit coupling mixes them, which can brighten a weak or forbidden transition, though not one that parity forbids, and can shrink the spread between polarisations. r²SCAN+rVV10 misplaces the f levels of La and Np, so the transitions from or to them are unreliable.", "The order of its spins splits polarisations that the given structure makes alike, so the spread of the onsets is unsure, and the birefringence may owe something to that order.", "A weaker band lies below the main absorption, and the onset at 1 per μm may be either's.", "The remaining notes are on the crystal's structure and ground state.", "The spins lie 8.4 Å or more apart and hardly couple, so they would be paramagnetic at all but the lowest temperatures."]}, "run_times": {"this_property": ["HSE06 single point with band energies, 2 runs (30 atoms, 8 k-points, bands at 4 k-points, spin-polarised): 16 to 22 min each on 32 vCPUs (Intel Xeon).", "PBEsol+U single point, 2 runs (30 atoms, 4 k-points, spin-polarised): 43 to 92 s each on 4 vCPUs (Intel Xeon).", "PBEsol+U search for the lowest filling of the orbitals (30 atoms, 4 k-points, spin-polarised, light settings): 3.6 min on 4 vCPUs (Intel Xeon).", "r²SCAN+rVV10 single point with independent-particle optics, 2 runs (30 atoms, 54 k-points, spin-polarised): 5.6 min (1 k-point for the optics, 144 empty bands) and 4.2 h (260 empty bands, k·p interpolation between the k-points) on 16 vCPUs (Intel Xeon).", "Together these used 89 vCPU-hours."]}}